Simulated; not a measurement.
{"step": "Ta(NH)Cl4* → Ta(HCl)NCl3*", "face": "ε-TaN(10-11)", "about": "Part of a network of reactions for the thermal atomic layer deposition of TaN on itself. The slab was cut from the crystal at rev-vdW-DF2's lattice (a = 5.210, c = 2.913 Å), and is 9.2 Å thick, with its lowest 58% of atoms held and N outermost. In rev-vdW-DF2 it had the lowest surface energy of 12 endings with the film's own formula, of 4 low-index faces that aren't polar, each in its smallest cell. In rev-vdW-DF2's tests of this slab with Cl, CO and an adatom, a finer k-mesh than the energies' moved an energy of adsorption by up to 0.02 eV (0.7%), a wider cell (where the site was the same) by 0.006 eV (0.3%), and more held layers by 0.03 eV (1.1%), where the percentages are of those energies' mean size. Vibrations are taken on a rigid slab, so by the reduced mass the stretch of a bond to one of its N, other than H's, can be a quarter or more too low. The film is taken to be this form of the crystal, though it may grow in another, or be amorphous.", "method": "Plane-wave PAW DFT in our DFT code. rev-vdW-DF2 made the structures and vibrations, from starts that learned potentials proposed, and r²SCAN+rVV10, optB88-vdW and RPBE are single points on those structures. optB88-vdW is close kin to rev-vdW-DF2, so their agreement shows little, and RPBE has no dispersion, so it binds large fragments too weakly. A star marks what is adsorbed. Each fragment is alone in its cell on a clean face, where a film that grows is crowded and rough. Energies are electronic, with no zero-point energy unless they say so. The slab is Ta48N48, with its lowest 56 atoms held, in a cell of 1.12 nm² by 27.5 Å, with a dipole correction. Its k-mesh is 2×2 shifted for structures and 3×3 shifted for energies, which are extrapolated from a Gaussian smearing of 0.2 eV. Each energy had a search for lower electronic states. rev-vdW-DF2's also tested for a magnet, and the other methods have spin only where it found one. Wavenumbers are with the slab held still, so by the reduced mass the stretch of a bond to one of its atoms is too low, by up to about half where that atom is much the lighter. Reactants and products are each at their lowest found, and apart, from runs that aren't among those timed here. Atoms count as bonded within 1.22 times the sum of their covalent radii plus 0.1 Å, and hollows of different stacking aren't told apart.", "search": "The learned potential PET-MAD began 36 scans and 80 guesses with the bonds half made, and refined the lowest, which it also tried at 24 other places. Another learned potential climbed from 32 copies of the lowest tops. A second search began from a low pose of Ta(NH)Cl4* that DFT had relaxed. DFT tried 2 of the lowest paths, and a lower one may exist. Moves between sites and conformers are taken to be faster than the step. One calculator jumped between all these structures, which is the likely cause of any warning on its trajectory's energy.", "known_errors": ["Against 15 barriers of small molecules on Ru, Rh, Ir and NiAl, derived from measurements (three are those of functionals that match molecular beams, one of them RPBE), the mean absolute error was 0.41 eV (46% of the mean size) in rev-vdW-DF2, 0.50 (55%) in r²SCAN+rVV10, 0.35 (39%) in optB88-vdW and 0.16 (18%) in RPBE. On average rev-vdW-DF2 put the 7 from the gas 0.56 eV (77%) too low, the 5 splittings on the surface 0.29 eV (31%) too low and the 3 recombinations 0.28 eV (22%) too high. In rev-vdW-DF2, 29 differences between them of over 0.2 eV (0.87 on average) were 58% off, and 86% had the right sign. So rev-vdW-DF2 missed our pass mark (0.2 eV and 25%, with differences under 50% off and 85% right in sign). RPBE met it. Trends between faces are barely tested. No measured case had a halogen, a precursor or a large ligand, or was on Mo or a silicide.", "In all 26 whole reactions that were checked against tabulated enthalpies (of metal halides, carbonyls and RuO₄), all four methods put the way from the gaseous precursor to the film too far uphill, by a mean 1.6 to 1.9 eV a molecule (47% to 57% of the mean size). Their spread doesn't show this error, and how it's shared among the steps is unknown.", "A random 162 steps were searched again on PET-MAD alone, about three times as hard and from another seed. In rev-vdW-DF2 its top was over 0.1 eV lower (about 14% of a typical barrier) in 24, and that much higher in 11. Only 10 of the lower ones were converged saddles that lead to the products, and those were at most 0.5 eV lower.", "As a test of the program alone, VASP made r²SCAN+rVV10 single points on the same structures for 1099 steps of smaller fragments without spin. Its barriers differed from our DFT code's by a mean 0.004 eV (0.6% of their mean size), and by at most 0.03."], "outcome": "The top is a saddle that was converged on DFT's forces, with a negative curvature along its mode. DFT relaxations from its two sides gave the structures before and after it. Those could stop at 0.05 eV/Å, so either may be a shelf and no true minimum.", "top_above_the_reactants_eV": {"r²SCAN+rVV10": 2.76, "optB88-vdW": 2.66, "RPBE": 2.27}, "reaction_energy_eV": {"rev-vdW-DF2": 1.13, "r²SCAN+rVV10": 1.19, "optB88-vdW": 1.2, "RPBE": 0.94, "range": "0.26 eV, 23% of their mean size (0.07 eV without RPBE)", "signs": "agree"}, "rates": {"about": "By transition-state theory, at kT/h over the highest in free energy of the top and the two sides, with no tunnelling, diffusion or count of equivalent paths. Where two fragments meet, a constant is per site, and is to be multiplied by both coverages. The adsorbate's atoms vibrate harmonically on a rigid slab, with imaginary modes and those under 50 cm⁻¹ raised to that, which understates the entropy of what is loosely bound.", "°C": [200, 300, 400], "forward": {"rev-vdW-DF2_zero_point_change_to_the_top_eV": -0.09, "rev-vdW-DF2_prefactor_over_the_top_at_300_°C_per_s": "1.5e+13", "log10_rate_constant_per_s": {"rev-vdW-DF2": [-14.2, -9.4, -6.0], "r²SCAN+rVV10": [-15.4, -10.4, -6.8], "optB88-vdW": [-14.3, -9.4, -6.0], "RPBE": [-10.2, -6.0, -3.1], "range": [5.2, 4.4, 3.7], "range_without_RPBE": [1.2, 1.0, 0.8]}}, "backward": {"rev-vdW-DF2_zero_point_change_to_the_top_eV": 0.01, "rev-vdW-DF2_prefactor_over_the_top_at_300_°C_per_s": "1.4e+13", "log10_rate_constant_per_s": {"rev-vdW-DF2": [-3.2, -0.3, 1.7], "r²SCAN+rVV10": [-3.7, -0.8, 1.3], "optB88-vdW": [-2.5, 0.2, 2.2], "RPBE": [-1.2, 1.4, 3.2], "range": [2.5, 2.2, 1.9], "range_without_RPBE": [1.2, 1.0, 0.9]}}}, "in_rev-vdW-DF2": {"apart": {"Ta(NH)Cl4*": "Ta to 1 N and 2 Ta; Cl to 1 Ta (×3); N to 2 Ta", "Ta(HCl)NCl3*": "Ta to 1 N and 2 Ta; Cl to 1 Ta (×2); N to 2 Ta"}, "along_the_path": {"before": {"eV_against_the_top_on_the_structures_mesh": -1.67, "parting_N6–H7_Å": 1.02, "forming_Cl2–H7_Å": 3.01, "bonded": "Ta to 1 N and 2 Ta; Cl to 1 Ta (×2); N to 1 Ta"}, "top": {"eV_against_the_top_on_the_structures_mesh": 0.0, "parting_N6–H7_Å": 2.74, "forming_Cl2–H7_Å": 1.3, "bonded": "Ta to 1 N and 3 Ta; Cl to 1 Ta (×2); N to 1 Ta"}, "after": {"eV_against_the_top_on_the_structures_mesh": -0.01, "parting_N6–H7_Å": 3.34, "forming_Cl2–H7_Å": 1.3, "bonded": "Ta to 1 N and 3 Ta; Cl to 1 Ta (×2); N to 1 Ta"}}, "at_the_top": {"bonds_to_the_slab_Å": {"Ta1–N(s)": [2.13], "Ta1–Ta(s)": [2.86, 3.02, 3.63], "Cl3–Ta(s)": [2.44], "Cl4–Ta(s)": [2.47], "N6–Ta(s)": [1.93]}, "own_bonds_Å": {"Ta1–Cl2": 2.83, "Ta1–Cl3": 2.88, "Ta1–Cl4": 2.57, "Ta1–Cl5": 2.37, "Ta1–N6": 1.88, "Cl2–H7": 1.3}, "bader_charge_e": -1.08, "bader_charges_e": {"Ta1": 1.93, "Cl2": -0.26, "Cl3": -0.63, "Cl4": -0.59, "Cl5": -0.61, "N6": -1.24, "H7": 0.32}, "work_function_eV": {"clean": 4.28, "with_it": 4.61}, "d_band_centre_of_the_bonded_atoms_when_clean_eV": 0.9, "largest_move_of_a_slab_atom_Å": 0.17, "wavenumbers_cm-1": "68i 49 52 62 78 90 105 117 122 152 161 199 237 255 270 313 332 430 629 707 2769", "structure_Å": "Ta1 0.00 0.00 1.59; Cl2 -0.69 -0.19 4.32; Cl3 -0.52 2.81 1.99; Cl4 -2.51 0.52 1.72; Cl5 2.09 0.36 2.66; N6 -0.73 -1.73 1.49; H7 -1.60 -1.07 4.01; Ta(s) 0.70 0.67 -1.27; Ta(s) -2.71 0.62 -0.74; Ta(s) -0.54 -1.97 -0.41; N(s) 1.20 -0.83 0.03; Ta(s) -0.47 3.22 -0.41"}}, "doubts": ["Some of these results are doubtful; see the notes after them."], "notes_on_the_results": {"doubts": ["Ta(NH)Cl4* is 0.61 eV higher in rev-vdW-DF2 in the lowest pose found with no bond past the usual limit."]}, "run_times": ["a search for a fragment's poses with the learned potential PET-MAD (103 atoms): 798 s on 16 vCPUs (AMD EPYC).", "a search for a step's saddles with the learned potential PET-MAD, 2 runs (103 atoms): 1,659 to 4,295 s each on 16 vCPUs (AMD EPYC).", "rev-vdW-DF2 search for a saddle and its ends in our DFT code, with the learned potential PET-MAD choosing the steps, 3 runs (103 atoms): 2,036 to 7,772 s each on 16 vCPUs (AMD EPYC, Intel Xeon).", "rev-vdW-DF2 relaxation of a slab in our DFT code (96 atoms): 72 s on 16 vCPUs (AMD EPYC).", "rev-vdW-DF2 single point on a slab in our DFT code, with a search for lower electronic states, 3 runs (96 to 103 atoms): 88 to 967 s each on 16 vCPUs (AMD EPYC, Intel Xeon).", "r²SCAN+rVV10 single point on a slab in our DFT code, with a search for lower electronic states, 2 runs (96 to 103 atoms): 280 to 499 s each on 16 vCPUs (AMD EPYC, Intel Xeon).", "optB88-vdW single point on a slab in our DFT code, with a search for lower electronic states, 2 runs (96 to 103 atoms): 94 to 127 s each on 16 vCPUs (AMD EPYC, Intel Xeon).", "RPBE single point on a slab in our DFT code, with a search for lower electronic states, 2 runs (96 to 103 atoms): 103 to 131 s each on 16 vCPUs (AMD EPYC, Intel Xeon).", "searches for saddles and their ends with a learned potential, and not DFT (103 atoms): 39 s on one shared H100.", "rev-vdW-DF2 force constants of an adsorbate by finite differences in our DFT code, 2 runs (103 atoms): 796 to 1,057 s each on 16 vCPUs (AMD EPYC, Intel Xeon)."]}